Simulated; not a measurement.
{"formula": "C12H28N12O2", "space_group": "P-1", "property": "band gap", "method": {"name": "HSE06, without phonons or spin–orbit coupling, but for the values that name the coupling", "program": "dft", "known_error": ""}, "notes": ["Coordinates of k are in the reciprocal axes of the conventional cell."], "values": {"band_gap_eV": 3.58, "gap_type": "indirect", "valence_top_at": "zone-boundary point k = (0.5, 0, 0)", "conduction_bottom_at": "zone-boundary point k = (0, 0.5, 0.5)", "least_direct_gap_eV": 3.61, "least_direct_gap_at": "zone-boundary point k = (0, 0.5, 0.5)", "band_gap_with_spin_orbit_eV": 3.58}, "structure": {"cell": {"a": 5.386, "b": 8.203, "c": 10.197, "alpha": 78.97, "beta": 85.45, "gamma": 80.03}, "sites": [["C", "2i", 0.0178, 0.2781, 0.0683], ["C", "2i", 0.1178, 0.8645, 0.6637], ["C", "2i", 0.147, 0.3164, 0.1822], ["C", "2i", 0.1886, 0.2685, 0.4239], ["C", "2i", 0.1924, 0.5616, 0.6704], ["C", "2i", 0.4569, 0.8904, 0.1617], ["H", "2i", 0.0109, 0.1429, 0.0811], ["H", "2i", 0.0261, 0.027, 0.3269], ["H", "2i", 0.085, 0.2566, 0.5204], ["H", "2i", 0.0976, 0.4525, 0.6804], ["H", "2i", 0.14, 0.3108, 0.9789], ["H", "2i", 0.1773, 0.4469, 0.1638], ["H", "2i", 0.2102, 0.8785, 0.5642], ["H", "2i", 0.2555, 0.8472, 0.7392], ["H", "2i", 0.279, 0.3801, 0.4061], ["H", "2i", 0.288, 0.5866, 0.5722], ["H", "2i", 0.2977, 0.6683, 0.0165], ["H", "2i", 0.3217, 0.5452, 0.7499], ["H", "2i", 0.327, 0.1561, 0.4184], ["H", "2i", 0.3297, 0.2348, 0.1923], ["O", "2i", 0.2276, 0.6279, 0.9444], ["N", "2i", 0.0052, 0.2886, 0.3171], ["N", "2i", 0.2992, 0.6915, 0.2844], ["N", "2i", 0.3359, 0.7612, 0.1577], ["N", "2i", 0.3954, 0.7752, 0.3628], ["N", "2i", 0.4671, 0.9925, 0.9435], ["N", "2i", 0.4963, 0.9004, 0.2881]], "relaxed_in": "r²SCAN+rVV10", "starting_structure": "a measured one from the Crystallography Open Database"}, "ground_state": {"method": "r²SCAN+rVV10", "program": "dft", "energy_above_hull_meV_per_atom": 260, "band_gap_eV": 2.32, "magnetic_order": "none"}, "notes_on_the_results": {"notes": ["Spin–orbit coupling doesn't change the gap in r²SCAN on this structure, and so is taken not to change HSE06's.", "The remaining notes are on the crystal's structure and ground state.", "Its volume ends 6% smaller than in the measured structure from which it began. The calculation leaves out thermal and zero-point expansion."]}, "run_times": {"this_property": ["HSE06 single point with band energies (54 atoms, 30 k-points, bands at 7 k-points): 33 s on 32 vCPUs (AMD EPYC).", "r²SCAN single point, 2 runs (54 atoms): 8 s (24 k-points) and 17 s (96 k-points) on 16 vCPUs (AMD EPYC).", "r²SCAN single point with band energies, 2 runs (54 atoms, 24 k-points): 14 s (bands at 61 k-points) and 20 s (bands at 109 k-points) on 16 vCPUs (AMD EPYC).", "r²SCAN+SOC single point with band energies (54 atoms, 24 k-points, with a search for the band edges over many further k-points): 20 s on 16 vCPUs (AMD EPYC).", "Together these used 39 vCPU-minutes.", "Of these, the runs added for a study of the band edges with spin–orbit coupling (methods run: r²SCAN, r²SCAN+SOC) used 21 vCPU-minutes.", "A calculation may also rest on runs that weren't added for it."]}}